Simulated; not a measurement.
{"formula": "BaYCo4O7", "space_group": "Cc", "property": "orbital make-up of the electronic states", "method": {"name": "r²SCAN+U (U = 2.3 eV on Co), with Löwdin's projections of the states", "program": "our DFT code", "known_error": "In our tests on eleven compounds of Cr to Ni, VASP's U, which acts on other orbitals than our DFT code's, gave the d states 1 to 9 points more of the valence edge, in one made the lowest empty state another band's, and moved the d states' centre up by up to 0.4 eV and the anion's p down by up to 0.6 in the five where those were compared, while another choice of orbitals often changes a share by 10 to 60% of itself."}, "notes": ["Our DFT code projects the states on free atoms' orbitals, made orthogonal by Löwdin's method, and our own script averages over energy, so counts and shares are approximate.", "A shell's centre is the mean energy of the middle 80% of its filled states, over all its element's atoms, and its marks are the means around their 10% and 90% points. Its count includes its share of the bonds, so a formally empty shell has one too.", "What a shell has below the lowest energy that is counted, as in the 2s bands of N, O and F, is left out, so its count can be short.", "Energies are from the valence-band top, and states are counted down to −12 eV, or −17 for Ba 5p. A shell may have gaps between its marks, so its centre is a mean and needn't be a level. Weight in a distant band can pull a mark far out, and the centre too.", "The U lowers the filled states of the shell that it acts on and raises the empty ones, so these figures depend on its size.", "The shares of the highest filled and the lowest empty state are means over any states that are degenerate with them. Those within 0.3 eV can differ, since a flatter band nearby can outweigh that state.", "The rest of the states lies in shells that aren't named, such as most elements' outer s, or in no orbital, as between the atoms. Most metals' empty p shells aren't projected on, so their neighbours' counts and shares take in part of that weight.", "The empty d shell of Ba is projected on for the shares, and not for the counts.", "The d shells of Ba and Y are wide enough to take in part of the neighbours' states, so their weight in the filled states can be too high.", "These states are calculated without spin–orbit coupling, which would split Ba 5p.", "The remaining notes are on the crystal's structure and ground state.", "In our tests on oxides, the gap in r²SCAN with a U missed measured ones by 0.5 eV on average, and was about as often too wide as too narrow.", "r²SCAN+U can choose the wrong magnetic order, or give one to a crystal that really has none."], "caution": "The crystal's structure or ground state is in some doubt; see the notes after the results.", "values": {"filled_shells": {"Ba 5p": {"electrons_per_atom": 5.9, "centre_eV": -12.1, "lower_mark_eV": -12.2, "upper_mark_eV": -11.7}, "Y 4d": {"electrons_per_atom": 1.2, "centre_eV": -3.63, "lower_mark_eV": -5.5, "upper_mark_eV": -1.2}, "Co 3d": {"electrons_per_atom": 7.1, "centre_eV": -3.31, "lower_mark_eV": -6.4, "upper_mark_eV": -0.6}, "O 2p": {"electrons_per_atom": 5.2, "centre_eV": -3.32, "lower_mark_eV": -5.5, "upper_mark_eV": -1.1}}, "shares_within_0.3_eV_of_the_valence_band_top_percent": {"Co 3d": 60, "O 2p": 37, "Y 4d": 1, "Ba 5d": 1, "the rest": 2}, "shares_within_0.3_eV_of_the_conduction_band_bottom_percent": {"Co 3d": 78, "O 2p": 18, "Y 4d": 1, "Ba 5d": 1, "the rest": 2}, "shares_of_the_highest_filled_state_percent": {"Co 3d": 53, "O 2p": 45, "the rest": 2}, "shares_of_the_lowest_empty_state_percent": {"Co 3d": 80, "O 2p": 16, "Y 4d": 1, "Ba 5d": 1, "the rest": 3}, "other_spins_edge_below_the_valence_band_top_eV": 0.12, "other_spins_edge_above_the_conduction_band_bottom_eV": 1.9, "top_and_bottom_have_opposite_spins": false}, "structure": {"cell": {"a": 6.312, "b": 10.912, "c": 10.292, "beta": 90.78}, "sites": [["Ba", "4a", 0, 0.1642, 0], ["Y", "4a", -0.0023, 0.162, 0.3807], ["Co", "4a", -0.0024, 0.4942, 0.9428], ["Co", "4a", 0.2462, 0.0961, 0.692], ["Co", "4a", 0.2566, 0.4221, 0.1894], ["Co", "4a", 0.4782, 0.1685, 0.1861], ["O", "4a", -0.0076, 0.4966, 0.7499], ["O", "4a", 0.012, 0.0094, 0.766], ["O", "4a", 0.2133, 0.2628, 0.764], ["O", "4a", 0.2244, 0.247, 0.2357], ["O", "4a", 0.2834, 0.1208, 0.5053], ["O", "4a", 0.2803, 0.4497, 0.0042], ["O", "4a", 0.4445, 0.1622, 0.0067]], "relaxed_in": "r²SCAN+U (U = 2.3 eV on Co)", "starting_structure": "a calculated one from the Materials Project"}, "ground_state": {"method": "r²SCAN+U", "program": "our DFT code", "energy_above_hull_meV_per_atom": 6, "magnetic_order": "ferrimagnetic"}, "notes_on_the_results": {"notes": ["The highest energy at which Ba 5p holds most of the states is −11.91 eV, and the next band begins 4.65 eV above that.", "The remaining notes are on the crystal's structure and ground state.", "The crystal's relaxation moved far from the starting structure.", "The electrons with a U may settle in several states, and this is the lowest that a search found in this cell."]}, "run_times": {"this_property": ["Our DFT code, r²SCAN+U single point with density of states, 2 runs (26 atoms, 108 k-points, 600-point k-mesh for the density of states, spin-polarised): 5.8 to 11 min each on 16 vCPUs.", "Of these, the runs added for the analysis of the shells (methods run: r²SCAN+U) used 93 vCPU-minutes.", "Of these, the runs added for the analysis of the band edges (methods run: r²SCAN+U) used 2.9 vCPU-hours.", "A calculation may also rest on runs that weren't added for it."]}}